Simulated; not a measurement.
{"formula": "Fe2Pd3Pt", "space_group": "Cmcm", "property": "magnetic moments under pressure", "method": {"name": "r²SCAN, from cells of slightly less and more volume with the shape and atoms relaxed, at 0 K", "program": "dft", "known_error": "In our tests of r²SCAN on three strongly magnetic metals, the net moment's fall with pressure was within 12% of the measured one in two of them, but three times too small in YFe₂, and in 29 crystals whose d ln m/d ln V was 1 or more, another meta-GGA found no magnetic order in half, and typically differed by a factor of two in the rest."}, "notes": ["The values leave out spin–orbit coupling.", "The remaining notes are on the crystal's structure and ground state.", "r²SCAN puts the magnetic metals Cr, Fe and Co too low in energy beside many of their compounds, so one that has been made can seem unstable, most of all where that element is among its competing phases.", "r²SCAN can give a metal moments that are too large, or that the real one lacks, and can choose the wrong order."], "caution": "Some of these results are doubtful; see the notes after them.", "structure": {"cell": {"a": 2.794, "b": 13.726, "c": 8.926}, "sites": [["Fe", "4a", 0, 0, 0], ["Fe", "4c", 0, 0.2062, 0.25], ["Pd", "4c", 0, 0.8657, 0.25], ["Pd", "8f", 0, 0.3362, 0.5088], ["Pt", "4c", 0, 0.5411, 0.25]], "relaxed_in": "r²SCAN", "starting_structure": "a calculated one from the Alexandria database"}, "values": {"log_moment_slope_with_log_volume": 0.32, "hydrostatic_bulk_modulus_GPa": 186}, "ground_state": {"method": "r²SCAN", "program": "dft", "energy_above_hull_meV_per_atom": 16, "magnetic_order": "ferromagnetic"}, "notes_on_the_results": {"notes": ["With 2% less and more volume (steps of 0.02 in ln V), and the shape and atoms relaxed, in the same magnetic order, the pressure changes by +3.90 and −3.54 GPa, which is a bulk modulus of 186 GPa. Each 1% of volume changes a by 0.47%, b by 0.21% and c by 0.33%.", "The integral of the spin density's size, which is 1.44 μB per atom, changes by −0.65% when squeezed and by +0.63% when stretched, so d ln m/d ln V is 0.32. The net moment changes by −0.052 and +0.052 μB per formula unit.", "In this method a strain lowers the structure's energy, so it is mechanically unstable, and these results are for it with its symmetry kept.", "The remaining notes are on the crystal's structure and ground state.", "The search of magnetic orders also led to another form, with space group Cmc2_1 and 14.27 Å³ per atom, which is 20 meV per atom lower, and which the energy above the hull doesn't count."]}, "run_times": {"this_property": ["r²SCAN relaxation in a fixed cell, 8 runs (12 atoms, 540 k-points, spin-polarised): from 29 s to 1.9 min (both of those: 4 steps) on 16 vCPUs, summing to 9.3 min."]}}